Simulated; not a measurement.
{"what": "The least recoil energy that knocks F off a surface, as in sputtering and in the ion step of plasma atomic layer etching", "surface": "fluorinated α-Al₂O₃(0001), with 15.3 bridging F per nm²", "kick": "It's given to the F atom, 50° from the outward normal, towards one azimuth that was drawn at random from those with no atom straight ahead.", "series": "Other records change the material, its ending, the modifier, its coverage, the kicked atoms or the angle.", "method": "Born–Oppenheimer molecular dynamics in plane-wave PAW DFT, with r²SCAN in VASP, a cutoff of 400 eV and no dipole correction. It has Γ alone, Gaussian smearing of 0.08 eV, whose free energy it follows, and the PAW files Al, F and O.", "search": "The kicked atoms are given one common velocity, and the rest start still, at 0 K. Velocity Verlet moves them on VASP's forces, with no thermostat and a time step that keeps each move under about 0.1 Å. As bonds stretch, the electrons are solved again from spin-polarised starts, and a lower state is taken. A trial near the threshold then goes back to about where that state became the lower. The energy that it still gains is added to the outward motion of the kicked atoms and their ligands. A trial ends once the leading atom has turned back, or has come clear, with whatever it carries, by 2.5 Å more than the covalent radii's sum and at least 4 Å, or by 0.8 Å less once it's over the whole slab and pulled by under 0.2 eV/Å. One that does neither in 1.6 ps or 700 steps, or that nears the slab's next image, counts as not leaving. One that is clear counts as leaving if it has energy to spare. That is its kinetic energy along the normal, less the binding that remains and the numerical drift of the total energy, of which a hot molecule, or one with atoms that weren't kicked, is charged only its rise's share. The binding comes from the slab and the fragment calculated apart, each neutral and as it stands. Kicks are tried until one that takes it off and one that doesn't lie within 6%. That assumes that a stronger kick never does less, which can fail where the atom runs into others or can take them with it. Where that seemed likely, a weaker kick was tried too.", "limits": "This is one site and one direction, and counts only the first flight. What leaves is taken to be neutral, and the electrons stay in their lowest state that was found. Their total spin is free to change, which a real flight may be too quick for, and would then cost more. There are no vibrations, which would spread the threshold, and no spin–orbit coupling, which would lower it for a heavy open-shell atom. It isn't the ion energy at which sputtering begins, since an ion passes on only part of its energy, and that has to be turned outwards.", "check_against_measurements": "Three thresholds in r²SCAN were checked against electron-beam damage. A threshold's largest part is the energy to free an atom, which was checked by 24 elements' cohesive energies, without zero-point or spin–orbit terms. In r²SCAN those are a mean of 0.36 eV (6%) off, and the differences between elements 0.51 eV (25%), of which 94% have the right sign. The three thresholds meet the marks that were set beforehand, and those differences miss theirs, of 20%. Neither check has a surface of this sort, so it's unchecked.", "slab": "Al₄₂F₄₂O₄₂, over 137 Å². The slab was cut from the bulk crystal, with 4 Al–O₃–Al layers, of which the lowest is held. Each outer Al and its three O were replaced by three F. Its back has the same ending, which is held too. Its lattice is r²SCAN+rVV10's, from our DFT code. Its free atoms were relaxed in r²SCAN in VASP, to a largest force of 0.02 eV/Å.", "threshold_in_r²SCAN": {"eV": 13.2, "between_eV": [12.53, 13.18], "found": "where the spare energy vanishes, by interpolation", "the_F_leaves_just_above_it_as": "F", "ratio_to_the_frozen_removal_energy": 1.68}, "the_kicked_atoms": {"about": "In r²SCAN, before the kick. Bonds are judged by distance, up to 1.25 times the covalent radii's sum, but none is counted between a compound's cations, and only one for an H on a non-metal. Bader's charges scatter by about 0.1 e between like atoms.", "kicked_mass_Da": 19.0, "depth_of_the_F_under_the_highest_atom_Å": 0.0, "bonds_to_the_rest_Å": {"F–Al": [1.76, 1.84]}, "Bader_charges_e": {"the_kicked_F": -0.86, "mean_of_the_atoms_that_hold_it": {"Al": 2.52}}, "the_slab's_gap_on_these_k_points_eV": 7.76}, "frozen_removal_energy": {"about": "The energy to take the kicked atoms far away with every atom frozen, theirs and the slab's, as single points on the r²SCAN structure. The slab and the free atoms are each neutral, and each the lowest that a few starting spins led to. The other methods start from r²SCAN's electronic states, and only rVV10 has long-range dispersion. Nothing relaxes, so it's more than a desorption energy.", "eV": {"r²SCAN": 7.85, "r²SCAN+rVV10": 7.93, "PBEsol": 7.97, "RPBE": 7.18, "HSE06": 7.55}, "the_methods": "agree that it costs energy", "spread_eV": 0.79, "spread_%_of_r²SCAN's": 10.1, "moments_in_r²SCAN_μB": {"free F": 1, "the slab that is left": 1.0}}, "trials_in_r²SCAN": [{"kick_eV": 11.88, "outcome": "F comes clear, but would fall back", "after_fs": 84, "steps_calculated": 55, "highest_rise_Å": 3.38, "kinetic_energy_along_the_normal_eV": 0.4, "binding_that_remains_eV": 1.01, "spare_eV": -0.68, "gained_by_changes_of_spin_state_eV": 0.03, "drift_of_the_total_energy_%_of_the_kick": 0.6}, {"kick_eV": 12.53, "outcome": "F comes clear, but would fall back", "after_fs": 77, "steps_calculated": 51, "highest_rise_Å": 3.59, "kinetic_energy_along_the_normal_eV": 0.83, "binding_that_remains_eV": 1.04, "spare_eV": -0.28, "gained_by_changes_of_spin_state_eV": 0.01, "drift_of_the_total_energy_%_of_the_kick": 0.5}, {"kick_eV": 13.18, "outcome": "F leaves", "after_fs": 69, "steps_calculated": 51, "highest_rise_Å": 3.61, "kinetic_energy_along_the_normal_eV": 1.31, "binding_that_remains_eV": 1.25, "spare_eV": 0.0, "gained_by_changes_of_spin_state_eV": 0.01, "drift_of_the_total_energy_%_of_the_kick": 0.4}, {"kick_eV": 17.56, "outcome": "F leaves", "after_fs": 47, "steps_calculated": 51, "highest_rise_Å": 3.56, "kinetic_energy_along_the_normal_eV": 4.72, "binding_that_remains_eV": 1.41, "spare_eV": 3.25, "gained_by_changes_of_spin_state_eV": 0.01, "drift_of_the_total_energy_%_of_the_kick": 0.3}], "the_slowest_flight_that_left": {"about": "In r²SCAN, after the kick of 13.18 eV. The rise, the kinetic energy and the pull are along the normal, for the centre of mass of the kicked atoms with any ligands that hung on them, less any that have broken away. Their moment is that within the PAW spheres, which hold only part of it.", "columns": ["fs", "rise_Å", "kinetic_energy_eV", "the_cell's_potential_energy_eV", "pull_back_eV_per_Å", "moment_μB"], "rows": [[7.28, 0.52, 4.45, 2.9, 2.36, 0.0], [15.13, 1.02, 3.93, 5.83, -0.06, 0.0], [23.52, 1.55, 3.62, 6.62, 1.44, 0.0], [31.73, 2.02, 2.82, 7.87, 1.75, 0.0], [42.78, 2.56, 2.0, 9.46, 1.18, 0.21], [53.5, 3.01, 1.57, 10.21, 0.67, 0.28], [67.16, 3.53, 1.32, 9.74, 0.27, 0.39]], "hardest_pull_eV_per_Å": 2.58, "at_a_rise_of_Å": 0.4, "as_F_comes_clear": {"angle_from_the_normal_deg": 35, "kinetic_energy_of_its_sideways_motion_eV": 0.63, "kinetic_energy_of_the_slab_eV": 1.67, "largest_move_of_an_atom_of_the_slab_Å": 0.78}}, "least_energy_of_a_particle_that_could_give_the_kick": {"about": "By the kinematics of one elastic head-on collision, from the r²SCAN threshold. They hold only for one direct hit from behind the atom, as by an electron that has crossed a thin foil, and aren't thresholds for a plasma's ions.", "an_ion_eV": {"He": 22.9, "Ne": 13.2, "Ar": 15.1, "Kr": 21.9, "Xe": 29.8}, "an_electron_keV": 104.0}, "tests_of_the_method": {"The frozen removal energy in r²SCAN on a shifted 2×2 mesh": {"eV": 7.85, "difference_eV": 0.0, "difference_%": 0.0}}, "structure": {"about": "In Å, with atoms counted from 0.", "cell": [[12.576, 0.0, 0.0], [-6.288, 10.891, 0.0], [0.0, 0.0, 20.3]], "symbols": ["F", "F", "F", "F", "F", "F", "F", "F", "F", "F", "F", "F", "F", "F", "F", "F", "F", "F", "F", "F", "F", "Al", "Al", "Al", "Al", "Al", "Al", "Al", "Al", "Al", "Al", "Al", "Al", "Al", "Al", "O", "O", "O", "O", "O", "O", "O", "O", "O", "O", "O", "O", "O", "O", "O", "O", "O", "O", "O", "O", "O", "Al", "Al", "Al", "Al", "Al", "Al", "Al", "Al", "Al", "Al", "Al", "Al", "Al", "Al", "O", "O", "O", "O", "O", "O", "O", "O", "O", "O", "O", "O", "O", "O", "O", "O", "O", "O", "O", "O", "O", "Al", "Al", "Al", "Al", "Al", "Al", "Al", "Al", "Al", "Al", "Al", "Al", "Al", "Al", "F", "F", "F", "F", "F", "F", "F", "F", "F", "F", "F", "F", "F", "F", "F", "F", "F", "F", "F", "F", "F"], "positions": [[10.91, 0.64, 2.0], [2.077, 10.684, 2.0], [-0.618, 2.905, 2.0], [9.472, 2.679, 2.0], [0.489, 5.791, 2.0], [-2.563, 5.307, 2.0], [4.082, 8.903, 2.0], [4.981, 4.235, 2.0], [-1.516, 7.573, 2.0], [-4.002, 7.347, 2.0], [5.521, 6.863, 2.0], [2.975, 6.017, 2.0], [6.568, 9.129, 2.0], [-0.409, 10.459, 2.0], [1.928, 3.751, 2.0], [-3.462, 9.975, 2.0], [7.466, 4.461, 2.0], [6.419, 2.195, 2.001], [1.03, 8.419, 2.001], [3.873, 1.349, 2.001], [1.388, 1.123, 2.001], [3.594, 10.373, 2.824], [4.492, 5.705, 2.824], [0.001, 7.261, 2.824], [-4.49, 8.817, 2.824], [8.984, 4.149, 2.824], [5.391, 1.038, 2.824], [0.899, 2.593, 2.824], [10.78, 2.075, 3.151], [-2.694, 6.742, 3.152], [5.39, 8.298, 3.151], [1.798, 5.186, 3.152], [0.899, 9.854, 3.152], [2.696, 0.519, 3.151], [6.289, 3.631, 3.152], [4.215, 7.147, 4.065], [2.286, 2.112, 4.066], [7.873, 3.188, 4.066], [6.975, 7.856, 4.065], [9.605, 0.924, 4.065], [4.28, 0.077, 4.066], [-0.212, 1.632, 4.065], [-4.767, 10.259, 4.066], [-1.11, 6.3, 4.065], [2.483, 9.412, 4.065], [0.622, 4.035, 4.066], [-0.276, 8.703, 4.065], [5.114, 2.48, 4.065], [10.371, 3.668, 4.065], [4.981, 9.891, 4.065], [5.879, 5.224, 4.065], [6.778, 0.556, 4.066], [-3.103, 8.335, 4.065], [1.388, 6.78, 4.065], [8.707, 5.591, 4.065], [3.382, 4.744, 4.066], [8.085, 1.556, 4.882], [-0.898, 4.668, 4.882], [2.695, 7.779, 4.882], [3.594, 3.112, 4.882], [-1.796, 9.335, 4.882], [0.001, 0.0, 4.882], [7.187, 6.224, 4.882], [8.983, 4.149, 5.424], [0.001, 7.261, 5.425], [5.39, 1.038, 5.424], [0.899, 2.594, 5.424], [4.492, 5.705, 5.424], [3.594, 10.372, 5.424], [-4.491, 8.817, 5.424], [0.214, 5.628, 6.242], [-2.285, 5.15, 6.242], [1.112, 0.961, 6.242], [6.565, 9.448, 6.242], [2.972, 6.336, 6.242], [9.197, 2.517, 6.242], [-1.52, 7.892, 6.242], [5.799, 6.706, 6.242], [11.189, 0.483, 6.242], [-0.684, 10.296, 6.242], [3.87, 1.669, 6.242], [-0.622, 3.225, 6.242], [3.807, 8.74, 6.242], [1.308, 8.262, 6.242], [6.697, 2.039, 6.242], [2.206, 3.594, 6.242], [8.361, 0.113, 6.242], [-3.184, 9.818, 6.242], [4.706, 4.073, 6.242], [7.463, 4.781, 6.242], [8.299, 7.184, 6.242], [10.78, 2.075, 7.163], [1.797, 5.187, 7.163], [-2.694, 6.742, 7.163], [2.696, 0.519, 7.163], [5.391, 8.298, 7.164], [0.899, 9.854, 7.164], [6.289, 3.631, 7.163], [3.594, 3.112, 7.476], [-0.897, 4.668, 7.476], [2.695, 7.78, 7.476], [-1.796, 9.335, 7.476], [8.085, 1.556, 7.476], [0.001, 0.0, 7.475], [7.187, 6.223, 7.476], [3.107, 4.581, 8.311], [-1.926, 3.512, 8.31], [0.618, 4.355, 8.311], [-2.825, 8.179, 8.31], [2.565, 1.956, 8.31], [1.667, 6.624, 8.311], [-1.384, 6.137, 8.31], [-4.772, 10.578, 8.311], [9.601, 1.243, 8.31], [4.211, 7.467, 8.311], [5.26, 9.735, 8.31], [-0.281, 9.022, 8.311], [7.057, 0.4, 8.311], [-2.283, 10.804, 8.311], [-0.486, 1.469, 8.311], [2.209, 9.248, 8.311], [6.7, 7.692, 8.311], [5.109, 2.799, 8.311], [7.598, 3.025, 8.311], [8.702, 5.911, 8.31], [6.158, 5.068, 8.311]], "held_atoms": [0, 1, 2, 3, 4, 5, 6, 7, 8, 9, 10, 11, 12, 13, 14, 15, 16, 17, 18, 19, 20, 21, 22, 23, 24, 25, 26, 27], "kicked_atoms": [105], "direction_of_the_kick": [-0.443, 0.625, 0.643], "moves_of_over_0.2_Å_by_the_end_of_the_trial_at_13.18_eV": {"O 74": [-0.08, 0.04, 0.28], "O 83": [0.01, 0.18, -0.14], "Al 92": [-0.31, 0.26, 0.08], "F 105": [-1.66, 2.12, 3.61], "F 107": [-0.09, 0.16, 0.15], "F 110": [-0.64, 0.36, -0.26]}}, "run_times": ["r²SCAN relaxation in VASP (126 atoms): 277 s on 32 vCPUs (AMD EPYC).", "single point in VASP (r²SCAN), 8 runs (125 to 126 atoms): 96 to 704 s each on 32 vCPUs (AMD EPYC, Intel Xeon).", "single points of a free atom or molecule in VASP, in several spin states (r²SCAN) (1 atoms): 45 s on 16 vCPUs (AMD EPYC).", "a leg of a r²SCAN trajectory in VASP, 7 runs (126 atoms): 994 to 5,069 s each on 32 vCPUs (AMD EPYC, Intel Xeon).", "single points in VASP (r²SCAN, r²SCAN+rVV10, PBEsol, RPBE), 2 runs (125 to 126 atoms): 269 to 471 s each on 32 vCPUs (AMD EPYC).", "single points of a free atom or molecule in VASP, in several spin states (r²SCAN, r²SCAN+rVV10, PBEsol, RPBE) (1 atoms): 59 s on 16 vCPUs (AMD EPYC).", "r²SCAN single point in VASP, with Bader's charges by critic2 (126 atoms): 146 s on 32 vCPUs (AMD EPYC).", "single points in VASP (r²SCAN, HSE06), 2 runs (125 to 126 atoms): 873 to 1,254 s each on 32 vCPUs (AMD EPYC, Intel Xeon).", "single points of a free atom or molecule in VASP, in several spin states (r²SCAN, HSE06) (1 atoms): 47 s on 16 vCPUs (AMD EPYC)."]}